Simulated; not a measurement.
{"formula": "Ca7CuPt2O12", "space_group": "C2", "property": "Bader charges", "method": {"name": "r²SCAN, with Bader's analysis of the density", "program": "our DFT code", "known_error": "In our tests on over 100 crystals, our DFT code's and VASP's mean charges of an element differed by 0.01 e in the median, and by about 0.3 e at most, in perchlorates, where our DFT code's match a calculation with all the electrons."}, "notes": ["Sites are numbered by element in the order of the structure's list, and are given only where an element's atoms differ by 0.05 e or more.", "A Bader charge is not an oxidation state: in a salt it's usually smaller, and in an alloy it also counts how the atoms share the space.", "Our own script averages the atoms' charges, and gives any maximum of the density on a bond between two like atoms of a non-metal or metalloid to those atoms.", "The values leave out spin–orbit coupling.", "The remaining notes are on the crystal's structure and ground state.", "r²SCAN binds monovalent Cu in oxides too weakly against divalent Cu and the metal, by about 0.1 eV for each Cu atom in our test against measurement. So it makes Cu₂O unstable against CuO and Cu, though the real one is stable.", "r²SCAN can choose the wrong magnetic order, or give one to a crystal that really has none."], "caution": "The crystal's structure or ground state is in some doubt; see the notes after the results.", "values": {"mean_charges_e": {"Ca": 1.58, "Cu": 1.06, "Pt": 1.45, "O": -1.25}, "charges_of_unlike_sites_e": {"Ca1": 1.6, "Ca2": 1.5, "Ca3": 1.59, "Ca4": 1.58, "Ca5": 1.59, "O1": -1.27, "O2": -1.21, "O3": -1.26, "O4": -1.29, "O5": -1.2, "O6": -1.27}, "mean_basin_volumes_Å3": {"Ca": 11.7, "Cu": 11.1, "Pt": 11.8, "O": 13.3}}, "structure": {"cell": {"a": 9.145, "b": 9.311, "c": 6.487, "beta": 91.1}, "sites": [["Ca", "2a", 0, 0, 0], ["Ca", "2a", 0, 0.3582, 0], ["Ca", "2b", 0, 0.2104, 0.5], ["Ca", "4c", 0.1808, 0.6836, 0.1341], ["Ca", "4c", 0.1867, 0.5415, 0.6322], ["Cu", "2b", 0, 0.8036, 0.5], ["Pt", "4c", 0.246, 0.8693, 0.75], ["O", "4c", 0.0641, 0.4741, 0.3034], ["O", "4c", 0.0557, 0.7645, 0.793], ["O", "4c", 0.1359, 0.0518, 0.6868], ["O", "4c", 0.1372, 0.1878, 0.1822], ["O", "4c", 0.2131, 0.8038, 0.456], ["O", "4c", 0.2375, 0.4274, 0.9505]], "relaxed_in": "r²SCAN", "starting_structure": "a measured one from the Crystallography Open Database"}, "ground_state": {"method": "r²SCAN", "program": "our DFT code", "energy_above_hull_meV_per_atom": 15, "magnetic_order": "ferromagnetic", "kind_of_order_is_decided_in_this_method": false}, "notes_on_the_results": {"notes": ["The remaining notes are on the crystal's structure and ground state.", "The magnetic order is undecided, since the lowest states are too close to rank with confidence.", "The gap depends on the order: in r²SCAN and on the same k-points, another state, with opposed spins and no net moment, has a gap that is 0.10 eV wider.", "Without a U, the gap in r²SCAN of a compound with moments on an open d shell can be several times too narrow."]}, "run_times": {"this_property": ["Our DFT code, r²SCAN single point with Bader charges (22 atoms, 128 k-points, spin-polarised): 49 s on 16 vCPUs (AMD EPYC)."]}}